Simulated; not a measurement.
{"formula": "BaCuScTe2Se", "space_group": "Cmcm", "property": "dielectric response", "method": {"name": "r²SCAN perturbation theory for the field, and r²SCAN+rVV10 finite displacements for the vibrations, at 0 K", "program": "dft", "known_error": "In our tests against measurements, in r²SCAN, electronic permittivities over 5, in transition metals' compounds, were typically 16% too high (12 crystals), and static ones under 20 in those compounds were 13% off (10, mostly measured at room temperature)."}, "notes": ["In our tests on crystals that have gaps under 1.5 eV and no Pb or Bi, the electronic permittivity was up to 40% off.", "Our six compounds of Cu had electronic permittivities 15 to 38% too high.", "The indices and the reflectance, at normal incidence, hold well below the gap and above the vibrations, and the polarisability is by Clausius and Mossotti's relation. A single permittivity is a mean over directions, and the single index and the reflectance follow from the mean electronic permittivity. The principal indices are listed lowest first, and the birefringence is their spread.", "Tensors have x along a and y in the plane of a and b, and a Born tensor is that of the atom at its site's listed position, with a row for each direction of the field.", "The listed frequencies are harmonic, at Γ and transverse, with each degenerate set given once. Stability away from Γ wasn't calculated.", "The values leave out spin–orbit coupling.", "The remaining notes are on the crystal's structure and ground state.", "r²SCAN+rVV10 puts Cu's and Ag's filled d levels too high, so such a compound's gap is typically 0.6 to 1.1 eV too narrow, and can close.", "With spin–orbit coupling a gap in r²SCAN+rVV10 is usually too narrow, so it needn't be nearer the real one than the gap without."], "caution": "Some of these results are doubtful; see the notes after them.", "structure": {"cell": {"a": 4.225, "b": 14.522, "c": 10.556}, "sites": [["Ba", "4c", 0, 0.2656, 0.25], ["Cu", "4c", 0, 0.5277, 0.25], ["Sc", "4a", 0, 0, 0], ["Te", "8f", 0, 0.3652, 0.5535], ["Se", "4c", 0, 0.9393, 0.25]], "relaxed_in": "r²SCAN+rVV10", "starting_structure": "a calculated one from the Open Quantum Materials Database"}, "values": {"static_permittivity": 19.6, "electronic_permittivity": 9.22, "ionic_permittivity": 10.4, "refractive_index": 3.04, "principal_refractive_indices": [2.877, 3.074, 3.154], "birefringence": 0.277, "reflectance_below_the_gap": 0.255, "electronic_polarisability_Å3_per_formula_unit": 28.3, "static_permittivity_tensor": [[19.5, 0, 0], [0, 14.8, 0], [0, 0, 24.5]], "electronic_permittivity_tensor": [[9.95, 0, 0], [0, 8.28, 0], [0, 0, 9.45]], "born_charges_e": [{"site": "Ba", "mean": 2.95, "tensor": [[2.36, 0, 0], [0, 3.75, 0], [0, 0, 2.74]]}, {"site": "Cu", "mean": 0.47, "tensor": [[0.59, 0, 0], [0, 0.38, 0], [0, 0, 0.44]]}, {"site": "Sc", "mean": 4.04, "tensor": [[4.98, 0, 0], [0, 2.38, 0.3], [0, 0.08, 4.77]]}, {"site": "Te", "mean": -2.47, "tensor": [[-3.0, 0, 0], [0, -2.32, 0.21], [0, 0.37, -2.11]]}, {"site": "Se", "mean": -2.52, "tensor": [[-1.94, 0, 0], [0, -1.87, 0], [0, 0, -3.74]]}], "infrared_active_frequencies_cm-1": [58, 61, 72, 86, 91, 95, 103, 143, 144, 151, 156, 160, 176, 202, 222, 232], "permittivity_that_each_adds": [0.01, 0.01, 0.87, 0.3, 0.16, 1.57, 1.03, 0.01, 2.96, 0.09, 1.74, 0.05, 1.13, 0.02, 0.08, 0.34], "other_optical_frequencies_cm-1": [52, 56, 67, 68, 70, 77, 93, 96, 105, 115, 128, 155, 156, 160, 160, 164, 170], "highest_polar_longitudinal_frequency_cm-1": 248}, "ground_state": {"method": "r²SCAN+rVV10", "program": "dft", "energy_above_hull_meV_per_atom": 4, "magnetic_order": "none"}, "notes_on_the_results": {"notes": ["The least direct gap is only 0.89 eV in r²SCAN+rVV10, whose gaps are usually too narrow, so the electronic permittivity and the figures that grow with it may be too large. In our tests r²SCAN's ε∞ was 7% above measurement in GaAs, but 29% in Cu₂O, whose band edge has d states.", "Of the 10.4 that the ions add to the mean permittivity, 2.96 comes from the vibration at 144 cm⁻¹ (kinetic energy 38% Se, 37% Sc and 19% Cu), 1.74 from that at 156 cm⁻¹ (62% Sc, 18% Te and 14% Se) and 1.57 from that at 95 cm⁻¹ (63% Ba and 34% Te). The lowest vibration that adds 0.1 or more is at 72 cm⁻¹ (46% Sc, 24% Se and 12% Cu), and adds 0.87. The polar vibrations' mean frequency, weighted by what each adds and taken over inverse squares, is 116 cm⁻¹.", "The lowest optical vibration's kinetic energy is 41% Cu, 31% Ba and 23% Se, and the highest one's 87% Sc.", "The structure's symmetry forbids piezoelectricity."]}, "run_times": {"this_property": ["r²SCAN+rVV10 finite-difference Γ-point phonons with their ground state (12 atoms, 96 k-points): 2.7 min on 16 vCPUs (Intel Xeon).", "r²SCAN DFPT permittivity and Born charges with their ground state (12 atoms, 96 k-points, 324-point k-mesh for the density and further k-points of its own for the field's response): 2.6 min on 16 vCPUs (AMD EPYC).", "Together these used 85 vCPU-minutes."]}}